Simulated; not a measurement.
{"material": "amorphous Ge₂₃Se₄₈Te₂₉", "nominal_atomic_percent": {"Ge": 23.0, "Se": 48.0, "Te": 29.0}, "how_its_cells_were_made": "A learned potential (a NEP) cooled 6 melts of about 100 atoms (starting temperature 1200 K) at 0.7 K/ps, under 0.3 GPa, and another, PET-MAD, annealed them. VASP, in r²SCAN+rVV10 without spin, then relaxed each glass's atoms and volume at 0 K. The melts were cooled under a load, which was chosen to bring six trial glasses near their measured densities. So fast a quench leaves more disorder than a real glass has, and the composition may really crystallise or unmix.", "cell": "Number 5 of 6. One cell's values scatter about the glass's.", "atoms_in_the_cell": {"Ge": 23, "Se": 48, "Te": 29}, "structure": {"method": "A learned potential's quench, last relaxed in r²SCAN+rVV10 by our DFT code.", "cubic_cell_side_angstrom": 14.775, "positions_angstrom": {"Ge": [[12.4, 12.99, 7.5], [14.75, 2.81, 1.8], [6.87, 7.69, 12.88], [14.75, 14.36, 6.04], [0.31, 7.48, 10.05], [9.49, 11.49, 9.83], [7.94, 3.04, 6.33], [11.38, 12.65, 0.05], [7.92, 7.58, 1.01], [9.63, 5.88, 11.21], [0.57, 13.92, 2.63], [2.27, 3.06, 14.45], [9.77, 0.63, 6.94], [9.95, 3.04, 13.4], [7.47, 12.66, 6.92], [3.51, 3.1, 11.66], [14.52, 5.0, 4.81], [14.17, 11.43, 0.35], [0.26, 8.79, 12.81], [1.33, 1.22, 9.44], [1.04, 8.19, 6.47], [12.42, 7.63, 5.84], [10.32, 8.26, 3.7]], "Se": [[1.02, 6.98, 4.41], [9.74, 4.0, 9.72], [14.67, 3.25, 14.23], [12.08, 10.34, 14.77], [7.01, 2.57, 4.22], [11.56, 2.13, 0.12], [11.06, 12.51, 11.27], [8.59, 9.39, 10.3], [13.38, 4.48, 2.78], [9.28, 13.51, 5.58], [2.34, 10.04, 5.7], [7.23, 5.03, 7.43], [10.08, 7.87, 6.06], [13.72, 9.06, 7.22], [10.23, 2.64, 5.76], [6.35, 6.19, 14.7], [4.42, 6.8, 5.29], [10.3, 5.38, 13.42], [12.69, 8.37, 3.61], [1.78, 3.59, 10.13], [7.75, 13.11, 9.26], [13.54, 13.54, 14.23], [14.36, 11.73, 2.71], [12.78, 5.35, 6.34], [5.58, 13.67, 5.85], [3.59, 4.73, 13.42], [13.83, 7.68, 14.61], [5.58, 3.05, 10.48], [1.27, 3.44, 5.76], [9.1, 10.19, 3.09], [1.86, 14.23, 4.62], [12.68, 13.55, 5.19], [11.58, 0.24, 8.45], [10.65, 13.13, 2.25], [4.28, 14.24, 2.26], [7.3, 6.38, 10.96], [7.78, 1.35, 8.01], [4.87, 8.9, 12.34], [14.27, 9.65, 10.69], [3.12, 1.26, 13.14], [0.81, 13.25, 11.73], [7.29, 10.33, 6.45], [1.96, 7.1, 8.34], [1.72, 7.15, 11.96], [13.68, 0.87, 2.66], [1.36, 10.55, 14.06], [8.68, 8.83, 13.89], [2.33, 3.02, 2.06]], "Te": [[2.29, 13.92, 0.71], [3.25, 10.9, 7.89], [7.48, 2.41, 14.11], [5.8, 11.08, 11.42], [10.04, 2.22, 2.15], [5.26, 12.86, 13.46], [13.15, 5.79, 10.18], [6.78, 8.88, 3.0], [5.64, 9.57, 8.24], [5.16, 11.84, 2.64], [10.72, 2.12, 11.13], [7.0, 11.86, 0.58], [6.74, 1.22, 11.78], [0.13, 12.89, 8.17], [10.99, 10.88, 7.83], [6.98, 6.7, 5.52], [4.45, 6.7, 2.68], [9.73, 6.22, 2.23], [4.47, 2.62, 4.7], [11.13, 7.86, 10.47], [14.37, 0.69, 11.4], [4.46, 2.48, 7.39], [2.87, 8.69, 1.57], [8.7, 14.62, 1.51], [9.64, 13.61, 13.16], [14.34, 2.04, 7.07], [3.98, 14.47, 7.64], [3.05, 13.77, 10.61], [1.16, 6.63, 0.68]]}}, "density": {"method": "The volume that VASP's r²SCAN+rVV10 gave after the learned potential's quench.", "known_error": "It was about 4% under the measured density in 32 chalcogenide glasses and films.", "g_per_cm3": 4.72}, "thermal_conductivity": {"method": "Calculated by the harmonic theory of Allen and Feldman, in r²SCAN+rVV10 without spin, by our plane-wave PAW DFT code. That relaxed the cell's atoms again at its volume, to 0.003 eV/Å, and found its force constants by perturbation theory, at 300 eV and Γ. They were interpolated to 4×4×4 wavevectors. The long-ranged forces of the Born charges are left out in this cell, where the filled and empty levels at that k-point, which may be a defect's, lie within 0.5 eV, and the levels there are smeared by 0.05 eV. A mode's diffusivity sums its couplings to the others by the heat flux, and we gave that sum's delta function a Gaussian's standard deviation of 0.34 meV, which is four spacings of the lower half of the modes. The modes have Bose–Einstein statistics, and the structure is frozen at every temperature. Anharmonicity, the long free paths of sound waves, any electrons' heat and a film's interfaces are left out.", "known_error": "It usually reads low, and it failed its check on changes. For about 35 chalcogenide glasses and films at room temperature, it gave a median of about 0.75 of the measured value, and 0.6 to 1.15 for eight in ten. Most bulk selenides read about 0.7, as did Ge₂Sb₂Te₅, the best-measured film, while one laboratory's films and two Te-rich glasses mostly read high. It followed the changes among bulk Ge–Ga–Se glasses, but among like tellurides it did worse than assuming none. Other temperatures are unchecked, and many such glasses soften or crystallise below 600 K.", "cautions": ["Some of these results are doubtful; see the notes after them."], "at_300_k_w_per_m_k": 0.129, "along_x_y_and_z_at_300_k_w_per_m_k": [0.125, 0.128, 0.133], "by_temperature_w_per_m_k": {"100 K": 0.12, "150 K": 0.125, "200 K": 0.127, "250 K": 0.128, "300 K": 0.129, "400 K": 0.129, "500 K": 0.129, "600 K": 0.13}, "notes_on_the_results": {"cautions": ["In this cell, some interpolated modes away from Γ are imaginary, and are left out."]}}, "run_times": ["r²SCAN+rVV10 relaxation, perturbation theory and Allen–Feldman sums in our DFT code (100 atoms): 1,087 s on 16 vCPUs (AMD EPYC)."]}